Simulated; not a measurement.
{"formula": "Cm6WO12", "space_group": "R-3", "property": "refractive index and optical absorption", "method": {"name": "r²SCAN by independent particles, moved to HSE06's gap, without excitons, local fields, phonons or spin–orbit coupling", "program": "dft", "known_error": "We have no test on magnets, and in our tests on 54 other crystals with direct gaps over 1.2 eV, it missed the refractive index measured below the gap by 3% on average."}, "notes": ["Spin–orbit coupling, which is left out, narrows the band gap by an estimated 0.49 eV, and may move the onsets by as much. A solar cell's efficiency could be far from this one.", "The onsets share the error of HSE06's gap. We have no test on such magnets, and in our tests on four magnetic dioxides of actinides HSE06 missed the measured gap by 0.3 eV on average.", "Coordinates of k are in the reciprocal axes of the conventional cell.", "The remaining notes are on the crystal's structure and ground state.", "Nearly all the compounds of Cm from which the hull is built are copies of like elements' compounds, so a missing competing phase is likelier than usual.", "The gap in r²SCAN is typically 20 to 30% too narrow, by our tests.", "With spin–orbit coupling a gap in r²SCAN is usually too narrow, so it needn't be nearer the real one than the gap without.", "r²SCAN can choose the wrong magnetic order, or give one to a crystal that really has none."], "values": {"refractive_index_at_long_wavelengths": 2.17, "electronic_permittivity": 4.72, "refractive_index_at_589_nm": 2.24, "refractive_index_at_589_nm_by_polarisation": {"across c": 2.25, "along c": 2.22}, "birefringence_at_long_wavelengths": 0.033, "birefringence_at_589_nm": 0.032, "abbe_number": 23, "onset_of_direct_absorption_at_1_per_μm_eV": 3.48, "onset_above_band_gap_eV": 0.12, "onset_of_direct_absorption_at_10_per_μm_eV": 4.08, "direct_absorption_at_589_nm_per_μm": 0, "efficiency_of_an_ideal_solar_cell_0.5_μm_thick_by_direct_absorption_percent": 1.3}, "structure": {"cell": {"a": 10.066, "c": 9.625}, "sites": [["Cm", "18f", 0.0464, 0.2571, 0.6457], ["W", "3a", 0, 0, 0], ["O", "18f", 0.0369, 0.2243, 0.4021], ["O", "18f", 0.0382, 0.1781, 0.8906]], "relaxed_in": "r²SCAN", "starting_structure": "a guess, made by putting other elements into another crystal's structure, with its cell estimated from like compounds, by learned potentials and a fit to DFT's volumes"}, "ground_state": {"method": "r²SCAN", "program": "dft", "energy_above_hull_meV_per_atom": 0, "magnetic_order": "antiferromagnetic"}, "notes_on_the_results": {"notes": ["Every transition is moved up by 1.32 eV, which makes the least direct gap 3.45 eV, as in HSE06. The band gap in HSE06 is 3.36 eV, and without phonons nothing is absorbed between the two.", "The transition across r²SCAN's least direct gap, at a point near k = (0, 0, 0.82), is forbidden or nearly so: its Kane energy 2|p|²/m is under 0.01 eV. The first transition at that point whose mean Kane energy is 1 eV or more lies 2.93 eV higher.", "The polarisations' onsets lie close together: their spread, from where one reaches 1 per μm to where all do, is 0.02 eV.", "Up to 10 eV, the mean ε₂, smoothed by 0.1 eV, has peaks of 2.3 at 4.3 eV, 6.6 at 6.2 eV and 4.5 at 7.7 eV.", "In a magnet one shift for all transitions is crude, and those within an ion's own shell, which colour many such crystals, are missing. If p, d or f levels of Cm and W form a band edge, spin–orbit coupling mixes them, which can brighten a weak or forbidden transition, though not one that parity forbids. r²SCAN misplaces the f levels of Cm, so the transitions from or to them are unreliable."]}, "run_times": {"this_property": ["HSE06 single point with band energies (19 atoms, 28 k-points, bands at 5 k-points, spin-polarised): 7.8 min on 16 vCPUs (Intel Xeon).", "r²SCAN single point with independent-particle optics, 2 runs (19 atoms, 160 k-points, spin-polarised): 2.1 min (1 k-point for the optics, 105 empty bands) and 15 min (137 empty bands, k·p interpolation between the k-points) on 16 vCPUs (Intel Xeon).", "Together these used 6.6 vCPU-hours."]}}